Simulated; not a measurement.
{"formula": "InP", "space_group": "F-43m", "property": "relaxed structure and ground state", "method": {"name": "BEEF-vdW", "program": "VASP 6.6.1", "in_general": "The crystal is relaxed with density functional theory in VASP, a plane-wave PAW code, using BEEF-vdW, a nonlocal van der Waals functional that was trained on molecules, solids and surfaces, with spin. DFT starts from a learned potential's guess (PET-MAD or PET-OMat) where that lies near the starting structure, and from the starting structure too where the guess goes far. A few collinear magnetic orders are tried wherever a moment survives, and the relaxation keeps the starting symmetry unless such an order lowers it. All this is at 0 K, for perfectly ordered crystals, without zero-point energy, spin–orbit coupling or a Hubbard U. VASP gives the energies, forces and stresses, and our own optimiser moves the atoms and the cell, with the stress corrected for the finite cutoff."}, "structure": {"cell": {"a": 5.981}, "sites": [["In", "4a", 0, 0, 0], ["P", "4c", 0.25, 0.25, 0.25]], "relaxed_in": "BEEF-vdW", "starting_structure": "a measured one from the Crystallography Open Database", "before_relaxation": {"space_group": "F-43m", "cell": {"a": 5.869}, "sites": [["In", "4a", 0, 0, 0], ["P", "4c", 0.25, 0.25, 0.25]]}}, "values": {"volume_Å3_per_atom": 26.74, "density_g_per_cm3": 4.53, "formation_energy_eV_per_atom": -0.23, "band_gap_eV": 0.44, "least_direct_gap_eV": 0.44, "magnetic_order": "none"}, "measured": ["Measured at an unlisted temperature: a = 5.869 Å (Wyckoff, Crystal Structures, volume 1, 1963; COD 9008852). The relaxed volume is 5.8% larger."], "notes_on_the_results": {"notes": ["Relaxed InP: space group F-43m, 2 atoms in the primitive cell, 26.74 Å³ per atom, 4.53 g/cm³", "Neighbours: In has 4 P at 2.59 Å [InP₄ tetrahedron]. P has 4 In at 2.59 Å.", "Formation energy: −0.230 eV per atom, from tetragonal In (space group I4/mmm) and black P (space group Cmce; measured enthalpies start from red P or else from white P, which lies higher).", "Magnetism: no moments survive from a start with parallel spins.", "Band gap (BEEF-vdW): 0.44 eV, direct, at Γ."]}, "run_times": {"this_calculation": ["VASP, BEEF-vdW single point, 2 runs (2 atoms): 17 s (7×7×7 k-mesh) and 27 s (5×5×5 k-mesh, spin-polarised, light settings) on 16 vCPUs.", "The learned potential PET-OMat, finite-difference Hessian to precondition DFT's relaxation (2 atoms): 8 s on 4 vCPUs (AMD EPYC).", "VASP, BEEF-vdW relaxation (2 atoms, 6×6×6 k-mesh, 3 steps): 34 s on 16 vCPUs (AMD EPYC).", "VASP, BEEF-vdW single point with band energies (2 atoms, 7×7×7 k-mesh, bands at 98 k-points): 22 s on 16 vCPUs (AMD EPYC).", "Together these used 27 vCPU-minutes."]}}